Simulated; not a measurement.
{"capacitor": "A film of wurtzite Al₀.₆₇Sc₀.₃₃N (0001), 8 cation planes thick, at the polar bulk's lattice, between Al(111) electrodes, with 1/3 O added for each outermost cation at the top face", "model": "It's a periodic stack at 0 K, which starts as one domain with abrupt, coherent interfaces, though the search may move their outermost anions. One slab of the electrode joins the film's top to the next image's bottom, which shorts the capacitor. The cell's area is 27.6 Å², each plane has 3 of the film's cations, and the electrodes are strained onto it. The alloy is one ordered arrangement, with the same composition in every layer, and its rarer cations in zigzag chains of neighbours across the film, so its gap can differ from a random alloy's. Unless a change is named, the film starts stoichiometric, in whole bilayers. Polarisation is counted from the flat, layered form's, so it points to the metal-polar face.", "method": "Plane-wave PAW DFT in VASP 6.6.1 at 520 eV, with 6 irreducible k-points, Gaussian smearing of 0.15 eV and no spin. For each face the learned potential PET-MAD proposed structures, from a basin-hopping search of the registry and the outermost atoms' places, at one orientation of the electrode. Where it found several low ones, they were ranked by three DFT steps each, in a film of 6 cation planes whose middle was held as in the bulk. The whole stack's atoms and its third cell vector were then relaxed in r²SCAN+rVV10, with PET-MAD proposing the steps. Every other method is a single point on that structure. A barrier is the distance from the Fermi level to the film's band edge, extrapolated to its outermost cations along the straight line of the electrostatic potential at its middle's atoms, whose slope is the field. In a polar (001) fluorite that line is fitted with a tail from each face, which falls to 31% a plane, so its field is the one that the middle would have without the faces' distortions. r²SCAN+rVV10's edges are those of a crystal that repeats the film's middle, on a Γ-centred mesh and without spin–orbit coupling. Each other method's edges are those, moved by its difference from r²SCAN+rVV10 in the bulk. r²SCAN+rVV10, PBEsol, LDA and RPBE, whose gaps are too small, are each self-consistent in the whole stack, as is TASK, whose gap is wider. The values with HSE06's edges keep r²SCAN+rVV10's potential and Fermi level in the stack. The polarisation is the Berry phase of the crystal that repeats the middle, and the displacement field adds the electrons' response to the film's field, by PBEsol's optical permittivity. A layer's offset is null where it lacks a fifth or more of the bulk's anions. A contact is a pair within 1.2 times the sum of its covalent radii, and isn't a bond where anions lie between two metals.", "known_errors": "These ideal interfaces miss our marks against measured ones, which are rough, oxidised and full of defects. Our 52 barriers with HSE06's edges are a mean of 0.6 eV (28%) off, counting three that we couldn't calculate as wholly wrong, and their changes between electrodes 0.47 eV (94%), with 71% of signs right. In GaN the Fermi level always came out too near the valence band, by up to 1.2 eV. In our own tests, HSE06 in the whole stack differed from its edges alone by a mean of 0.15 eV, and by up to 0.7 (25%). An electrode twice as thick moved two stacks' barriers by up to 0.07 eV (3%), and Quantum ESPRESSO matched VASP's PBEsol barriers to a mean of 0.01 eV (under 1%). The barriers' changes on switching also miss our mark. Eight are a mean of 0.7 eV (130%) from measured ones, which is worse than guessing no change. SrRuO₃'s screening length on BaTiO₃ is 2.1 and 3.4 times two measured ones. An electrode twice as thick moved two stacks' changes by 0.05 eV (14 and 10%). The four built-in voltages that we checked against measurements were a mean of 1.3 V (about 190%) off, and two had the wrong sign. These energies have no measured values to be checked against. Faces of nearly the same energy can have very different barriers, and the search can miss a lower one. Between HfO₂, Hf₀.₅Zr₀.₅O₂ and ZrO₂ on one electrode, beyond the usual shift between those films, 30% of the barriers differed by over 0.25 eV (14% of their mean), and the worst by 2.5 eV, which can reverse the change on switching. So such a difference may come from the face that was found, and not from the film or electrode.", "numerical_checks": {"polarised_upwards": "The relaxation took 5 DFT points, and left a largest force of 0.024 eV/Å. A single point with spin ended with no moment over 0.05 µB. A finer k-mesh moves PBEsol's barriers by up to 0.006 eV (0.2% of its gap), and the voltage across the film from -0.108 to -0.101 V (by 6%).", "polarised_downwards": "The relaxation took 4 DFT points, and left a largest force of 0.025 eV/Å. A single point with spin ended with no moment over 0.05 µB. A finer k-mesh moves PBEsol's barriers by up to 0.025 eV (0.9% of its gap), and the voltage across the film from 0.814 to 0.774 V (by 5%)."}, "doubts": ["Some of these results are doubtful; see the notes after them."], "the_film's_bulk": {"lattice": "stress-free", "atoms_in_its_cell": 12, "that_cell's_r²SCAN+rVV10_edges_A": [5.636, 5.657, 4.96], "angles_deg": [90.0, 90.0, 119.9], "gaps_eV": {"r²SCAN+rVV10": 3.28, "PBEsol": 2.8, "LDA": 2.75, "RPBE": 2.94, "TASK": 3.93, "HSE06": 4.2}, "the_polar_phase's_r²SCAN+rVV10_polarisation_across_the_film_uC_per_cm2": 106.3, "its_PBEsol_optical_permittivity": 5.7}, "the_electrodes": {"crystal": "fcc Al", "face": "Al(111)", "r²SCAN+rVV10_bulk_a_b_c_A": [3.984, 3.984, 3.984], "principal_strains_to_fit_the_film_percent": [0.5, 0.0], "atomic_planes": 5, "atoms_in_its_first_plane": {"Al": 4}}, "on_switching": {"about": "Each polarity has its own lowest interfaces, so these include any change in their bonding or registry, which a real electrode may not follow. The effective screening length is ε₀ times the barrier's change over the displacement field's, and is negative where that bonding outweighs the imperfect screening.", "the_bottom_electrode": {"electron_barrier_with_the_polarisation_pointing_away_less_towards_it_eV": {"r²SCAN+rVV10": -0.12, "PBEsol": -0.06, "LDA": -0.05, "RPBE": -0.08, "TASK": -0.2, "the_methods_agree_in_sign": "too close to tell", "PBEsol_on_a_finer_k-mesh": -0.08}, "r²SCAN+rVV10_effective_screening_length_A": -0.005}, "the_top_electrode": {"electron_barrier_with_the_polarisation_pointing_away_less_towards_it_eV": {"r²SCAN+rVV10": 1.14, "PBEsol": 0.98, "LDA": 0.97, "RPBE": 1.04, "TASK": 1.36, "the_methods_agree_in_sign": "yes", "PBEsol_on_a_finer_k-mesh": 0.95}, "r²SCAN+rVV10_effective_screening_length_A": 0.05}, "built-in_voltage_as_the_top's_electron_barrier_less_the_bottom's_interpolated_to_no_displacement_field_V": {"r²SCAN+rVV10": 0.4, "PBEsol": 0.37, "LDA": 0.36, "RPBE": 0.39, "TASK": 0.45, "the_methods_agree_in_sign": "yes"}, "mean_of_the_two_electron_barriers_upwards_less_downwards_eV": {"r²SCAN+rVV10": -0.63, "PBEsol": -0.52, "LDA": -0.51, "RPBE": -0.56, "TASK": -0.78, "the_methods_agree_in_sign": "yes"}, "energy_polarised_upwards_less_downwards_J_per_m2": {"r²SCAN+rVV10": -0.14, "PBEsol": -0.23, "LDA": -0.26, "RPBE": -0.05, "the_methods_agree_in_sign": "yes", "PBEsol_on_a_finer_k-mesh": -0.21}, "r²SCAN+rVV10_voltage_on_the_top_electrode_that_would_make_both_equally_stable_to_first_order_V": 0.07}, "what_the_change_does": {"about": "These are against the same capacitor with no change. The changed face was searched afresh, so they include any change in its reconstruction or registry, which can outweigh a small change's own effect. The O comes from O₂ at 0 K, with no zero-point energy or correction of the molecule's binding.", "without_the_change": "It stays polar, with 101% of the bulk's polarisation across its middle.", "polarised_upwards": {"outcome": "It stays polar, with 100% of the bulk's polarisation across its middle.", "shift_of_the_top's_electron_barrier_eV": {"r²SCAN+rVV10": -0.36, "PBEsol": -0.31, "LDA": -0.31, "RPBE": -0.32, "TASK": -0.42, "the_methods_agree_in_sign": "yes"}, "energy_of_the_change_eV_for_each_atom_added": {"r²SCAN+rVV10": -4.98, "PBEsol": -4.56, "LDA": -5.14, "RPBE": -3.94, "the_methods_agree_in_sign": "yes", "PBEsol_on_a_finer_k-mesh": -4.51}}, "polarised_downwards": {"outcome": "It stays polar, with 94% of the bulk's polarisation across its middle.", "shift_of_the_top's_electron_barrier_eV": {"r²SCAN+rVV10": 0.94, "PBEsol": 0.8, "LDA": 0.78, "RPBE": 0.85, "TASK": 1.14, "the_methods_agree_in_sign": "yes"}, "energy_of_the_change_eV_for_each_atom_added": {"r²SCAN+rVV10": -4.74, "PBEsol": -4.16, "LDA": -4.69, "RPBE": -3.86, "the_methods_agree_in_sign": "yes", "PBEsol_on_a_finer_k-mesh": -4.14}}}, "polarised_upwards": {"outcome": "It stays polar, with 100% of the bulk's polarisation across its middle.", "between_the_outermost_cation_planes_A": 17.37, "barriers_at_the_bottom_and_top_eV": {"HSE06's edges on r²SCAN+rVV10's line-up": {"for_electrons": [1.24, 1.11], "for_holes": [2.97, 3.09]}, "r²SCAN+rVV10": {"for_electrons": [0.9, 0.77], "for_holes": [2.39, 2.52]}, "PBEsol": {"for_electrons": [0.67, 0.56], "for_holes": [2.14, 2.25]}, "LDA": {"for_electrons": [0.62, 0.5], "for_holes": [2.14, 2.26]}, "RPBE": {"for_electrons": [0.78, 0.67], "for_holes": [2.17, 2.28]}, "TASK": {"for_electrons": [1.23, 1.07], "for_holes": [2.71, 2.86]}, "PBEsol_on_a_finer_k-mesh": {"for_electrons": [0.67, 0.57], "for_holes": [2.14, 2.24]}}, "upward_field_in_the_film_MV_per_cm": {"r²SCAN+rVV10": -0.7, "PBEsol": -0.6, "LDA": -0.7, "RPBE": -0.6, "TASK": -0.9}, "r²SCAN+rVV10_in_the_middle": {"upward_polarisation_of_its_structure_at_no_field_uC_per_cm2": 105.9, "upward_displacement_field_uC_per_cm2": 105.5, "strain_across_the_film_percent": -0.1}, "r²SCAN+rVV10_cation_planes_from_the_bottom": {"height_A": [0.0, 2.5, 4.99, 7.47, 9.94, 12.42, 14.88, 17.37], "cations'_offset_above_their_layer's_anions_A": [0.48, 0.5, 0.51, 0.5, 0.5, 0.5, 0.49, 0.51], "that_offset_in_the_bulk_A": [0.5, 0.5, 0.5, 0.5, 0.5, 0.5, 0.5, 0.5], "states_at_the_Fermi_level_per_eV_and_cation": [0.024, 0.0028, 0.00051, 0.0001, 0.00016, 0.00081, 0.0059, 0.05], "cations'_mean_Bader_charge_e": [2.22, 2.23, 2.22, 2.23, 2.23, 2.23, 2.22, 2.12]}, "r²SCAN+rVV10_interfaces": {"bottom": {"outermost_cations_to_the_electrode's_first_plane_A": 2.58, "that_plane's_buckling_A": 0.86, "outermost_non-metals'_heights_beyond_those_cations_A": {"N": [0.34, 0.55, 0.56]}, "contacts_from_the_film_to_the_electrode": [{"pair": "N–Al", "per_nm2": 10.9, "shortest_and_mean_A": [1.92, 1.95]}, {"pair": "Sc–Al", "per_nm2": 14.5, "shortest_and_mean_A": [2.96, 3.23]}], "Bader_charge_of_the_electrode's_nearer_half_e_per_nm2": 5.64, "outermost_non-metals'_mean_Bader_charges_e": {"N": -2.28}, "search": "PET-MAD relaxed 192 structures, and DFT tried 4. In J/m² over the chosen one they had 0.00, 0.16, 0.41, 0.45 in r²SCAN+rVV10, roughly, and 0.00, 0.07, 0.30, 0.31 on PET-MAD."}, "top": {"outermost_cations_to_the_electrode's_first_plane_A": 2.79, "that_plane's_buckling_A": 0.03, "outermost_non-metals'_heights_beyond_those_cations_A": {"N": [-0.52, -0.52, -0.49], "O": [1.83]}, "contacts_from_the_film_to_the_electrode": [{"pair": "O–Al", "per_nm2": 10.9, "shortest_and_mean_A": [1.94, 1.94]}, {"pair": "Al–Al", "per_nm2": 3.6, "shortest_and_mean_A": [2.74, 2.74]}, {"pair": "Sc–Al", "per_nm2": 10.9, "shortest_and_mean_A": [3.19, 3.22]}], "Bader_charge_of_the_electrode's_nearer_half_e_per_nm2": 2.97, "outermost_non-metals'_mean_Bader_charges_e": {"N": -2.23, "O": -1.84}, "search": "PET-MAD relaxed 192 structures, and DFT tried 3. In J/m² over the chosen one they had 0.00, 0.02, 0.06 in r²SCAN+rVV10, roughly, and 0.00, 0.02, 0.03 on PET-MAD."}}, "r²SCAN+rVV10_structure": {"formula": "N24Sc8Al36O1", "cell_A": [[5.636, 0.0, 0.0], [-2.818, 4.905, 0.0], [0.369, 2.532, 32.268]], "atoms_x_y_z_A": "Al 4.21 0.83 -5.17; Al 1.49 0.78 -5.15; Al 2.80 3.17 -5.14; Al -0.01 3.24 -4.71; Al 2.83 4.88 -3.17; Al 4.28 2.14 -2.44; Al 1.58 2.68 -2.43; Al 2.45 0.06 -2.30; N -1.07 1.87 -0.56; N 1.73 3.07 -0.55; N 2.10 0.01 -0.34; Sc 5.57 0.02 -0.21; Al 2.82 1.70 0.10; Al 0.00 3.24 0.11; N 2.89 1.80 1.96; N 0.07 3.14 1.97; N 5.47 0.02 2.04; Sc 1.90 0.02 2.43; Al 4.67 1.68 2.53; Al 1.85 3.26 2.53; N 4.60 1.79 4.42; N 1.79 3.15 4.42; N 2.00 0.02 4.61; Sc 5.56 0.02 4.95; Al 0.00 3.24 5.01; Al 2.82 1.70 5.01; N 0.08 3.14 6.89; N 2.90 1.80 6.89; N 5.48 0.02 7.11; Sc 1.94 0.02 7.40; Al -0.96 1.70 7.50; Al 1.85 3.24 7.50; N 4.59 1.80 9.38; N 1.78 3.14 9.38; N 2.01 0.02 9.58; Sc 5.55 0.02 9.88; Al 0.00 3.24 9.97; Al 2.82 1.70 9.97; N 0.08 3.14 11.85; N 2.90 1.80 11.85; N 5.47 0.02 12.07; Sc 1.94 0.02 12.35; Al -0.97 1.71 12.46; Al 1.85 3.23 12.46; N 1.76 3.12 14.33; N 4.58 1.82 14.34; N 2.03 0.02 14.51; Sc 5.56 0.01 14.76; Al 0.00 3.25 14.95; Al 2.81 1.69 14.95; N 0.06 3.15 16.84; N 2.88 1.80 16.84; N 5.46 0.02 16.87; Al 4.68 1.66 17.33; Sc 1.87 0.02 17.35; Al 1.86 3.29 17.42; O 4.66 1.67 19.20; Al 3.21 0.80 20.14; Al 1.83 3.30 20.16; Al 0.48 0.83 20.17; Al -1.00 3.35 20.17; Al 4.64 0.02 22.44; Al 3.21 2.46 22.44; Al 0.41 2.49 22.48; Al 1.83 0.02 22.53; Al 3.19 4.11 24.75; Al 4.61 1.64 24.85; Al 0.40 4.14 24.86; Al 1.82 1.66 24.87"}}, "polarised_downwards": {"outcome": "It stays polar, with 94% of the bulk's polarisation across its middle.", "between_the_outermost_cation_planes_A": 17.26, "barriers_at_the_bottom_and_top_eV": {"HSE06's edges on r²SCAN+rVV10's line-up": {"for_electrons": [1.36, 2.25], "for_holes": [2.62, 1.72]}, "r²SCAN+rVV10": {"for_electrons": [1.02, 1.91], "for_holes": [2.04, 1.15]}, "PBEsol": {"for_electrons": [0.73, 1.54], "for_holes": [1.84, 1.03]}, "LDA": {"for_electrons": [0.66, 1.47], "for_holes": [1.86, 1.05]}, "RPBE": {"for_electrons": [0.86, 1.71], "for_holes": [1.86, 1.01]}, "TASK": {"for_electrons": [1.43, 2.43], "for_holes": [2.27, 1.27]}, "PBEsol_on_a_finer_k-mesh": {"for_electrons": [0.75, 1.52], "for_holes": [1.83, 1.05]}}, "upward_field_in_the_film_MV_per_cm": {"r²SCAN+rVV10": 5.2, "PBEsol": 4.7, "LDA": 4.7, "RPBE": 4.9, "TASK": 5.8}, "r²SCAN+rVV10_in_the_middle": {"upward_polarisation_of_its_structure_at_no_field_uC_per_cm2": -100.1, "upward_displacement_field_uC_per_cm2": -97.5, "strain_across_the_film_percent": -0.6}, "r²SCAN+rVV10_cation_planes_from_the_bottom": {"height_A": [0.0, 2.49, 4.94, 7.4, 9.87, 12.33, 14.82, 17.26], "cations'_offset_above_their_layer's_anions_A": [-0.51, -0.46, -0.47, -0.47, -0.47, -0.47, -0.47, -0.45], "that_offset_in_the_bulk_A": [-0.5, -0.5, -0.5, -0.5, -0.5, -0.5, -0.5, -0.5], "states_at_the_Fermi_level_per_eV_and_cation": [0.041, 0.0054, 0.00073, 9.8e-05, 4.9e-05, 0.00013, 0.0013, 0.0071], "cations'_mean_Bader_charge_e": [2.07, 2.23, 2.23, 2.23, 2.23, 2.23, 2.23, 2.23]}, "r²SCAN+rVV10_interfaces": {"bottom": {"outermost_cations_to_the_electrode's_first_plane_A": 2.72, "that_plane's_buckling_A": 0.06, "outermost_non-metals'_heights_beyond_those_cations_A": {"N": [-0.51, -0.51, -0.49]}, "contacts_from_the_film_to_the_electrode": [{"pair": "Al–Al", "per_nm2": 3.6, "shortest_and_mean_A": [2.8, 2.8]}, {"pair": "Sc–Al", "per_nm2": 10.9, "shortest_and_mean_A": [3.15, 3.15]}], "Bader_charge_of_the_electrode's_nearer_half_e_per_nm2": -2.79, "outermost_non-metals'_mean_Bader_charges_e": {"N": -2.24}, "search": "PET-MAD relaxed 192 structures, and DFT tried 2. In J/m² over the chosen one they had 0.01, 0.00 in r²SCAN+rVV10, roughly, and -0.04, 0.00 on PET-MAD."}, "top": {"outermost_cations_to_the_electrode's_first_plane_A": 3.08, "that_plane's_buckling_A": 1.3, "outermost_non-metals'_heights_beyond_those_cations_A": {"N": [0.05, 0.63, 0.67], "O": [2.84]}, "contacts_from_the_film_to_the_electrode": [{"pair": "O–Al", "per_nm2": 10.9, "shortest_and_mean_A": [1.81, 1.82]}, {"pair": "N–Al", "per_nm2": 7.2, "shortest_and_mean_A": [1.85, 1.85]}, {"pair": "Sc–Al", "per_nm2": 7.2, "shortest_and_mean_A": [3.28, 3.33]}], "Bader_charge_of_the_electrode's_nearer_half_e_per_nm2": 11.05, "outermost_non-metals'_mean_Bader_charges_e": {"N": -2.23, "O": -1.76}, "search": "PET-MAD relaxed 192 structures, and DFT tried 4. In J/m² over the chosen one they had 0.00, 0.10, 0.04, 0.20 in r²SCAN+rVV10, roughly, and 0.00, 0.06, 0.07, 0.17 on PET-MAD."}}, "r²SCAN+rVV10_structure": {"formula": "N24Sc8Al36O1", "cell_A": [[5.636, 0.0, 0.0], [-2.818, 4.905, 0.0], [0.526, 2.749, 32.952]], "atoms_x_y_z_A": "Al 3.71 3.09 -7.46; Al 0.90 3.09 -7.44; Al 2.30 0.66 -7.41; Al 5.12 0.66 -7.37; Al 2.32 2.31 -5.06; Al -1.92 4.74 -5.06; Al 0.90 4.74 -5.06; Al -0.53 2.31 -5.05; Al 0.92 1.51 -2.76; Al -0.51 3.96 -2.72; Al 3.76 1.52 -2.71; Al 2.31 3.93 -2.70; Al 3.72 3.15 -0.02; Sc 0.90 4.79 -0.02; Al 0.91 1.52 0.04; N -2.69 4.78 0.49; N 2.71 1.66 0.51; N -0.11 3.02 0.51; Al 2.77 1.55 2.42; Al -0.05 3.12 2.42; Sc 2.83 4.78 2.63; N 0.73 4.79 2.85; N 1.00 1.69 3.00; N 3.82 2.98 3.01; Al 0.91 1.58 4.89; Al 3.73 3.10 4.90; Sc 0.82 4.79 5.04; N -2.71 4.79 5.25; N 2.68 1.68 5.49; N -0.13 3.00 5.49; Al 2.76 1.57 7.37; Al -0.06 3.10 7.37; Sc 2.85 4.79 7.47; N 0.75 4.79 7.73; N 3.80 3.01 7.95; N 0.99 1.66 7.95; Al 3.73 3.10 9.83; Al 0.91 1.56 9.84; Sc 0.83 4.79 9.94; N -2.72 4.79 10.20; N 2.69 1.66 10.41; N -0.13 3.01 10.41; Al 2.76 1.55 12.30; Al -0.06 3.11 12.30; Sc 2.83 4.78 12.40; N 0.75 4.78 12.69; N 3.80 3.01 12.86; N 0.98 1.66 12.86; Al 0.91 1.56 14.73; Al 3.73 3.11 14.74; Sc 0.84 4.78 14.98; N -2.67 4.79 15.18; N 2.66 1.71 15.34; N -0.15 2.95 15.36; Al 2.80 1.55 17.20; Al -0.01 3.13 17.23; N 0.82 4.79 17.31; Sc 2.85 4.80 17.35; N 3.85 2.97 17.89; N 1.05 1.71 17.93; Al 3.88 2.80 19.74; Al 1.17 1.99 19.76; O -0.04 3.29 20.09; Al 2.90 0.06 20.83; Al 2.78 4.88 21.03; Al 0.02 1.77 23.16; Al -1.38 4.20 23.19; Al 1.38 4.21 23.20; Al 2.83 1.80 23.20"}}, "notes_on_the_results": {"doubts": ["With the film polarised upwards, the bottom electrode's plane 1, counted from the film, rearranged, with atoms 0.4 Å (rms) from its crystal's sites.", "With the film polarised downwards, the top electrode's plane 1, counted from the film, rearranged, with atoms 0.7 Å (rms) from its crystal's sites.", "In the capacitor that it's compared with, the bottom electrode's plane 1, counted from the film, rearranged, with atoms 0.4 Å (rms) from its crystal's sites."]}, "run_times": ["r²SCAN+rVV10 relaxation of the film's bulk crystal in VASP (12 atoms): 1,844 s on 32 vCPUs (AMD EPYC).", "r²SCAN+rVV10, PBEsol, LDA, RPBE, TASK band edges of the film's bulk crystal in VASP (12 atoms): 82 s on 32 vCPUs (Intel Xeon).", "HSE06 band edges of the film's bulk crystal in VASP (12 atoms): 927 s on 32 vCPUs (AMD EPYC).", "r²SCAN+rVV10 Berry phases and PBEsol optical permittivity of the film's bulk crystal in VASP (12 atoms): 672 s on 32 vCPUs (AMD EPYC).", "r²SCAN+rVV10 relaxation of an electrode's bulk crystal in VASP (4 atoms): 194 s on 16 vCPUs (AMD EPYC).", "r²SCAN+rVV10 relaxation and single points of a molecule in VASP (2 atoms): 313 s on 16 vCPUs (AMD EPYC).", "search for an interface's structure with the learned potential PET-MAD, 4 runs (44 to 45 atoms): 187 to 251 s each on 32 vCPUs (AMD EPYC, Intel Xeon).", "first relaxation of a capacitor with the learned potential PET-MAD, 15 runs (56 to 69 atoms): 13 to 24 s each on 8 vCPUs (AMD EPYC, Intel Xeon).", "r²SCAN+rVV10 relaxation of a capacitor in VASP, with steps from PET-MAD, 15 runs (56 to 69 atoms): 395 to 1,027 s each on 32 vCPUs (AMD EPYC, Intel Xeon).", "r²SCAN+rVV10 single point of a capacitor in VASP, with Bader charges by critic2, 3 runs (68 to 69 atoms): 266 to 382 s each on 32 vCPUs (AMD EPYC, Intel Xeon).", "PBEsol, LDA, RPBE single points of a capacitor in VASP, 3 runs (68 to 69 atoms): 239 to 315 s each on 32 vCPUs (AMD EPYC).", "PBEsol single point of a capacitor in VASP, 3 runs (68 to 69 atoms): 233 to 324 s each on 32 vCPUs (AMD EPYC, Intel Xeon).", "r²SCAN+rVV10 single point of a capacitor with spin in VASP, 3 runs (68 to 69 atoms): 531 to 849 s each on 32 vCPUs (AMD EPYC, Intel Xeon).", "TASK single point of a capacitor in VASP, 3 runs (68 to 69 atoms): 276 to 400 s each on 32 vCPUs (AMD EPYC, Intel Xeon).", "r²SCAN+rVV10 band edges and Berry phase of a crystal that repeats the film's middle in VASP, 3 runs (12 atoms): 90 to 117 s each on 32 vCPUs (AMD EPYC)."]}